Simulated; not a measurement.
{"formula": "In5Se5Br", "space_group": "Pmn2_1", "property": "effective masses", "method": {"name": "r²SCAN+rVV10 without spin–orbit coupling or phonons, as the bare bands' conductivity masses, averaged over each edge's carriers at 300 K", "program": "The DFT code and BoltzTraP2 26.3.1", "known_error": "In our tests against HSE06 with spin–orbit coupling, r²SCAN's mean masses were 8% off for the electrons of 12 semiconductors and 13% off for the holes of nine, which were mostly too light."}, "notes": ["A carrier's mass is the harmonic mean over directions.", "The distance to the next band is the least at one k-point, among the states within 0.1 eV of the edge.", "Spin–orbit coupling on its heavy atoms can change the masses markedly.", "Coordinates of k are in the reciprocal axes of the conventional cell."], "caution": "The crystal's structure or ground state is in some doubt; see the notes after the results.", "values": {"electron_mass_mₑ": 0.47, "electron_masses_by_direction_mₑ": {"along a": 0.29, "along c": 0.44, "along b": 1.5}, "electron_density_of_states_mass_mₑ": 1.3, "effective_density_of_conduction_states_at_300_K_per_cm3": 3.6e+19, "conduction_bottom_at": "zone-boundary point k = (0, 0, 0.5)", "distance_to_the_next_conduction_band_eV": 0.0, "hole_mass_mₑ": 0.79, "hole_masses_by_direction_mₑ": {"along c": 0.64, "along a": 0.72, "along b": 1.2}, "hole_density_of_states_mass_mₑ": 1.2, "effective_density_of_valence_states_at_300_K_per_cm3": 3.3e+19, "valence_top_at": "near k = (0.01, 0.21, 0.02)", "distance_to_the_next_valence_band_eV": 0.33}, "structure": {"cell": {"a": 4.099, "b": 9.35, "c": 15.355}, "sites": [["In", "2a", 0, 0.0234, 0], ["In", "2a", 0, 0.3083, 0.0483], ["In", "2a", 0, 0.3921, 0.6511], ["In", "2a", 0, 0.6459, 0.8538], ["In", "2a", 0, 0.8961, 0.2701], ["Se", "2a", 0, 0.075, 0.406], ["Se", "2a", 0, 0.2744, 0.8151], ["Se", "2a", 0, 0.4285, 0.2054], ["Se", "2a", 0, 0.5308, 0.4944], ["Se", "2a", 0, 0.7955, 0.1055], ["Br", "2a", 0, 0.9067, 0.7034]], "relaxed_in": "r²SCAN+rVV10", "starting_structure": "a measured one from the Crystallography Open Database"}, "ground_state": {"method": "r²SCAN+rVV10", "program": "dft", "energy_above_hull_meV_per_atom": 12, "magnetic_order": "none"}, "notes_on_the_results": {"notes": ["Two bands meet at the conduction bottom, to within 5 meV.", "The remaining notes are on the crystal's structure and ground state.", "At its size, the gap in r²SCAN+rVV10 is typically 20 to 40% too narrow, by our tests, and can be under half the real one."]}, "run_times": {"this_property": ["r²SCAN+rVV10 single point with band energies, 7 runs (22 atoms, 42 k-points): from 16 s (bands at 2 k-points) to 2.9 min (bands at 320 k-points) on 16 vCPUs (AMD EPYC), summing to 10 min.", "BoltzTraP2, band interpolation and Boltzmann transport (22 atoms, 4 bands, 601 irreducible k-points): 9 s on 4 vCPUs (AMD EPYC).", "Together these used 2.7 vCPU-hours."]}}